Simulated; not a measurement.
{"formula": "Bi2ZnZrO6", "space_group": "R3", "property": "point defect", "of": {"defect": "Cr on Zr's site"}, "method": {"name": "HSE06 supercell at one k-point, with the atoms held where r²SCAN left them after a search in PBEsol, and corrected for its size", "program": "VASP 6.6.1, with our DFT code for the band gap and the permittivities, and pydefect 0.10.1 for the correction", "known_error": "Twelve levels of V to Ni in five semiconductors, none an oxide or halide, lay 0.2 eV too near the valence band on average and up to 0.75."}, "notes": ["Charges from +2 to −4 were calculated, in a supercell of 60 atoms whose images lie 10.0 Å apart. There, at one mean-value k-point, away from Γ, VASP relaxed 40 defect structures with PBEsol, and then, with r²SCAN, the best at each charge that the defect held. A relaxation stops, often at its first step in the second functional, once it is predicted to gain under 4 meV more in the first or 8 meV in the second, and that gain is counted. One that runs out of steps may have up to 50 meV left. The size correction (after Kumagai and Oba) uses a static permittivity of 26 to 39 by axis.", "Where Cr has a partly filled d or f shell, its levels are less sure, since its structures and spins come from semilocal functionals, and a hybrid too can misplace such a shell.", "Only the nearest neighbours are listed, so longer bonds may be left out.", "The remaining notes are on the crystal's structure and ground state.", "With spin–orbit coupling a gap in r²SCAN is usually too narrow, so it needn't be nearer the real one than the gap without."], "caution": "Some of these results are doubtful; see the notes after them.", "values": {"host_band_gap_eV": 4.26, "stable_charges": [2, 1, 0, -1, -4], "transition_levels": [{"charges": "+2/+1", "above_valence_band_eV": 0.89, "below_conduction_band_eV": 3.36}, {"charges": "+1/0", "above_valence_band_eV": 1.05, "below_conduction_band_eV": 3.21}, {"charges": "0/-1", "above_valence_band_eV": 1.38, "below_conduction_band_eV": 2.88}, {"charges": "-1/-4", "above_valence_band_eV": 3.87, "below_conduction_band_eV": 0.39}]}, "structure": {"cell": {"a": 5.761, "c": 14.417}, "sites": [["Bi", "3a", 0, 0, 0], ["Bi", "3a", 0, 0, 0.4999], ["Zn", "3a", 0, 0, 0.2215], ["Zr", "3a", 0, 0, 0.7154], ["O", "9b", 0.0991, 0.3549, 0.7763], ["O", "9b", 0.0974, 0.7345, 0.2766]], "relaxed_in": "r²SCAN", "starting_structure": "a calculated one from the Alexandria database"}, "ground_state": {"method": "r²SCAN", "program": "our DFT code", "energy_above_hull_meV_per_atom": 74, "magnetic_order": "none"}, "notes_on_the_results": {"notes": ["VASP then ran HSE06 on seven of the defect's structures and on the perfect cell, with the atoms held. Those are the states that were stable in r²SCAN or might become so, with any other spin that lay lowest in PBEsol but that neither of the two could hold, and the hybrid hasn't tested any other charge. The valence-band top is the perfect cell's highest level, moved by r²SCAN's step from its k-point to the true top, and the gap of 4.3 eV is HSE06's by our DFT code. These values leave out spin–orbit coupling, which narrows the ground state's gap by 0.44 eV.", "As the Fermi level rises through the gap, the defect's charge goes from +2 to +1, then 0, then −1, then −4. (+2/+1) lies 0.89 eV above the valence-band top and 3.36 eV below the conduction-band bottom. (+1/0) lies 1.05 eV above the valence-band top and 3.21 eV below the conduction-band bottom. (0/−1) lies 1.38 eV above the valence-band top and 2.88 eV below the conduction-band bottom. (−1/−4) lies 3.87 eV above the valence-band top and 0.39 eV below the conduction-band bottom. It takes more than one electron at once (negative U), and there the charge −2 lies 0.23 eV higher and −3 lies 0.23 eV higher.", "Counting from the valence-band top, the study from r²SCAN's energies, in the same gap, has (+2/+1) at 1.46 eV; (+1/0) at 1.53 eV; (0/−1) at 1.78 eV; (−1/−4) at 3.87 eV.", "At a charge of +2, it has 6 O at 1.69 to 2.11 Å, where Zr had 6 O at 2.03 to 2.20 Å. At a charge of +1, with one unpaired electron and 85% of the atoms' spin on one Cr, it has 6 O at 1.70 to 2.12 Å, where Zr had 6 O at 2.03 to 2.20 Å. At a charge of 0, with two unpaired electrons and 91% of the atoms' spin on one Cr, it has 6 O at 1.81 to 2.07 Å, where Zr had 6 O at 2.03 to 2.20 Å. At a charge of −1, with three unpaired electrons and 97% of the atoms' spin on one Cr, it has 6 O at 1.96 to 2.07 Å, where Zr had 6 O at 2.03 to 2.20 Å. At a charge of −4, with four unpaired electrons and 89% of the atoms' spin on one Cr, it has 4 O at 1.95 to 2.18 Å, where Zr had 6 O at 2.03 to 2.20 Å (of which 2 O are now 3.00 to 3.06 Å away), and lies 0.8 Å off the site, and one Bi atom has moved 0.7 Å towards the defect's site.", "At a charge of +2, HSE06 leaves a force of 1.1 eV/Å, net of any in the perfect cell, on an atom, so that state might gain up to some tenths of an eV by relaxing.", "The charge +1 is stable by only 0.08 eV, which is within this method's error, so it may not be stable at all. In the study in r²SCAN, the last electron at a charge of −4 is bound hardly more deeply, if at all, than one that traps itself in the perfect crystal, which gains 0.66 eV with its self-interaction avoided. So it may belong or pass to the host, and that charge may not be stable. In such a compound of Bi, HSE06's gap may be too wide as well as too narrow, and the levels' depths err with it.", "The remaining notes are on the crystal's structure and ground state.", "Without spin–orbit coupling, a wide gap in r²SCAN of an oxide of Bi is typically within about 10% of the measured edge of absorption."]}, "run_times": {"this_property": ["Our DFT code, r²SCAN single point (10 atoms, 4×4×4 k-mesh): 6 s on 4 vCPUs (AMD EPYC).", "Our DFT code, HSE06 single point with band energies (10 atoms, 50 k-points, bands at 2 k-points): 28 s on 16 vCPUs (Intel Xeon).", "Our DFT code, r²SCAN single point with band energies (10 atoms, 5×5×5 k-mesh, bands at 4 k-points): 9 s on 4 vCPUs (AMD EPYC).", "Our DFT code, r²SCAN DFPT Γ-point phonons, permittivity and Born charges with their ground state (10 atoms, 4×4×4 k-mesh, further k-points of its own for the field's response): 21 s on 16 vCPUs (AMD EPYC).", "pydefect, finite-size charge corrections, 46 runs: 1 to 4 s each on 4 vCPUs, summing to 2.3 min.", "Its runs, timed or not, include those on the perfect crystal, and the semilocal search for the defect's structures."]}}